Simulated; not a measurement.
{"formula": "Pm6NiSi2S14", "space_group": "P3", "property": "relaxed structure and formation energy", "method": {"name": "r²SCAN", "program": "our DFT code", "known_error": "On compounds of trivalent lanthanides with 4f in the core in our tests, it missed measured volumes by 1.5% and five formation enthalpies by 0.1 eV per atom on average. Its competing phases and elements may have used any of our builds. Put on one zero, their energies agreed within 0.13 meV per atom in nine of ten, but about one magnetic run in fifty ended in another state."}, "notes": ["A learned potential took the relaxation's first steps, and DFT finished it. No distortion of lower symmetry was looked for, except any that an order of spins or orbitals brings, so the crystal may be unstable against one.", "The hull is built from a list of measured and predicted phases of these elements, in the same method. Most of those were relaxed by a learned potential and then loosely by DFT, which in a few left the potential's cell as it was.", "The density takes Pm's mass number as 145.", "A label such as Pm1 counts that element's sites, in the structure's order.", "Our list of phases has no other structure of this formula, so none was compared.", "Pm is calculated as trivalent, with its 4f electrons held in the core, so their moment and levels are left out. Its PAW file is pslibrary's, regenerated with an added f projector that was set by agreement with VASP.", "Holding 4f in the core leaves false steps in formation energy from one lanthanide to the next. The energy above the hull mostly cancels these steps. A frozen 4f shell overstates the lanthanides' contraction. In our r²SCAN tests against measured cells, insulators' volumes were typically 2% too large with Pr or Nd and 1 to 2% too small with Dy to Tm, against 0.5% too large with Y, La or Lu.", "Promethium has no stable isotope, so this crystal is radioactive.", "r²SCAN can choose the wrong magnetic order, or give one to a crystal that really has none."], "caution": "Some of these results are doubtful; see the notes after them.", "values": {"formation_energy_eV_per_atom": -1.853, "energy_above_hull_meV_per_atom": 0, "band_gap_eV": 1.67, "gap_is_direct": false, "least_direct_gap_eV": 1.98, "density_g_per_cm3": 4.74, "volume_Å3_per_atom": 21.83, "magnetic_order_without_4f_moments": "ferromagnetic", "kind_of_order_is_decided_in_this_method": false, "net_moment_without_4f_moments_μB_per_formula_unit": 2.0, "dimensions_of_bonding": 3, "is_polar": true, "nearest_neighbours_Å": {"Si–S": 2.09, "Ni–S": 2.52, "Pm–S": 2.78}, "neighbours": {"Pm1 and Pm2": "8 S at 2.78 to 3.20 Å", "Ni": "6 S at 2.52 Å [NiS₆ octahedron, angles 85 to 95°]", "Si1 and Si2": "4 S at 2.09 to 2.13 Å [SiS₄ tetrahedron, angles 106 to 113°]", "S1, S2, S4 and S6": "1 Si at 2.09 to 2.13 Å and 3 Pm at 2.86 to 3.05 Å", "S3 and S5": "1 Ni at 2.52 Å and 4 Pm at 2.78 to 3.20 Å"}, "shortest_distances_of_other_pairs_Å": {"Pm–Ni": 3.42, "Pm–Si": 3.63}, "lowest_mixture_of_other_formulas": [{"formula": "Pm2SiS5", "space_group": "P2_1/c", "share_of_atoms": 0.696, "formation_energy_eV_per_atom": -1.808, "structure_is_by_analogy": true}, {"formula": "Pm2S3", "space_group": "Pnma", "share_of_atoms": 0.217, "formation_energy_eV_per_atom": -2.397, "structure_is_by_analogy": true}, {"formula": "NiS", "space_group": "P6_3/mmc", "share_of_atoms": 0.087, "formation_energy_eV_per_atom": -0.486}], "energy_above_that_mixture_meV_per_atom": -31}, "structure": {"cell": {"a": 10.086, "c": 5.701}, "sites": [["Pm", "3d", 0.1255, 0.3553, 0], ["Pm", "3d", 0.3561, 0.2313, 0.5009], ["Ni", "1a", 0, 0, 0.2693], ["Si", "1b", "1/3", "2/3", 0.4109], ["Si", "1c", "2/3", "1/3", 0.9174], ["S", "1b", "1/3", "2/3", 0.7781], ["S", "1c", "2/3", "1/3", 0.2842], ["S", "3d", 0.0832, 0.2416, 0.5022], ["S", "3d", 0.1106, 0.5868, 0.2687], ["S", "3d", 0.2407, 0.1547, 0.0327], ["S", "3d", 0.5225, 0.1109, 0.774]], "relaxed_in": "r²SCAN", "before_relaxation": {"source": "a guess, made by putting other elements into another crystal's structure, and relaxing or resizing it with learned potentials", "space_group": "P3", "cell": {"a": 10.101, "c": 5.668}, "sites": [["Pm", "3d", 0.1222, 0.3538, 0], ["Pm", "3d", 0.3547, 0.2324, 0.4956], ["Ni", "1a", 0, 0, 0.2623], ["Si", "1b", "1/3", "2/3", 0.4107], ["Si", "1c", "2/3", "1/3", 0.9131], ["S", "1b", "1/3", "2/3", 0.7804], ["S", "1c", "2/3", "1/3", 0.2827], ["S", "3d", 0.0811, 0.2409, 0.4943], ["S", "3d", 0.1112, 0.5885, 0.2653], ["S", "3d", 0.2406, 0.1566, 0.0243], ["S", "3d", 0.5212, 0.1111, 0.7679]]}}, "notes_on_the_results": {"notes": ["Another state ties with parallel spins, which are shown by convention.", "Through its 8 S, each Pm shares faces with 2 Pm and 1 Ni, edges with 4 Pm and 1 Si, and corners with 6 Pm, 1 Ni and 2 Si. Through its 6 S, Ni shares faces with 6 Pm, and corners with 6 Pm. Through its 4 S, each Si shares edges with 3 Pm, and corners with 6 Pm.", "The formation energy is relative to double hcp Pm, ferromagnetic fcc Ni, diamond Si and orthorhombic S₈.", "The relaxed crystal is itself among the listed phases, one built by analogy with a form of La₆NiSi₂S₁₄.", "The magnetic order is undecided, since the lowest states are too close to rank with confidence.", "The gap depends on the order: in r²SCAN and on the same k-points, another state, with opposed spins and no net moment, has a gap that is 0.06 eV wider.", "The band gap runs from the top of the valence bands at M in the majority spin to the bottom of the conduction bands at L in the other. The least direct gap within one spin lies at Γ.", "Without a U, the gap in r²SCAN of a compound with moments on an open d shell can be several times too narrow."]}, "run_times": {"relaxation_and_ground_state": ["The learned potential PET-OMat, first guess at the structure, which DFT may not use (23 atoms): 12 s on 4 vCPUs (AMD EPYC).", "Our DFT code, r²SCAN single point, 3 runs (23 atoms): from 14 s (16 k-points, light settings) to 29 s (24 k-points, spin-polarised) on 4 vCPUs (Intel Xeon), summing to 67 s.", "Our DFT code, r²SCAN single point, 5 runs (spin-polarised): from 23 s (46 atoms, 2×2×2 k-mesh, light settings) to 3.5 min (46 atoms, 56 k-points) on 16 vCPUs (Intel Xeon), summing to 5.7 min.", "Our DFT code, r²SCAN relaxation (23 atoms, 24 k-points, spin-polarised, 6 steps): 35 s on 16 vCPUs (Intel Xeon).", "Our DFT code, r²SCAN single point with band energies, 2 runs (23 atoms, 112 k-points, spin-polarised): 57 s (bands at 25 k-points) and 63 s (bands at 27 k-points) on 16 vCPUs (Intel Xeon).", "Together these used 2.3 vCPU-hours."]}}